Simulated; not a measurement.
{"material": "amorphous Ti₀.₇Sc₀.₃O₁.₈₅ on GaN", "family": "amorphous insulators on GaN and silicon carbide", "design": {"channel": "GaN", "host": "Ti", "guest": "Sc", "share": 0.3, "nitrogen": 0}, "what": "one cell of amorphous Ti₀.₇Sc₀.₃O₁.₈₅", "formula": "Sc12Ti28O74", "method": "Quenched from the melt with the learned potential PET-MAD, which also gave the vibrations, and relaxed with its cell in r²SCAN (our DFT code). The gap with vibrations is from one snapshot, so its difference from the gap at rest is noisy. A gap is at Γ. It passes over one filled level for every 20 anions, and up to as many empty ones that are spread over fewer than ten atoms. The number of empty levels that are passed over is 0 in r²SCAN, 0 in HSE06, and in dielectric-dependent PBE0 0 at rest and 1 in the snapshot. So those four gaps may not all end on the same level. With no empty level passed over in each, and the same filled ones, the gaps would be 3.48, 4.71, 5.22 and 5.08 eV. Our DFT code is version 0.2.0, and VASP is version 6.6.1, in our patched build r10. PET-MAD gives forces in two ways, as the gradient of its energy and by a quicker direct prediction, which needn't agree with it. This cell was quenched with the gradient, and the glasses in the method's own check against measurements with the direct forces. The optical permittivity is from r²SCAN in VASP.", "check_against_measurements": {"summary": "Barriers for holes were compared with 18 photoemission values from three groups, mostly of simple oxides on GaN. A change of insulator within one group's values was 0.63 eV off, against 1.03 eV for predicting no change, but among the metal oxides alone it was hardly better than predicting no change. Barriers for electrons failed the same check (1.6 eV off, no better than no change), and oxynitrides, the interface's own dipole and the other properties are unchecked.", "properties": {"barrier for holes": {"bar": "missed, with an error in a change of 0.63 eV, where 0.5 was allowed and predicting no change gives 1.03", "least_change_taken_as_resolved": "0.65 eV"}}, "failed": {"barrier for electrons": "an error in a change of 1.63 eV, against a bar of 0.50 and 1.60 for predicting no change"}}, "known_limit": "Against 12 measured cases on GaN and SiC, ten of this method's conduction edges were within about 0.8 eV, as often high as low. MgO's was about 3 eV too low, and that of an oxide of Al and Ti 1.5 eV too high. So a change in the barrier for electrons between insulators was no better than predicting none.", "caveats": ["By our own rule, a cell is partly crystallised if its cations' strongest Bragg peak is over half a perfect crystal's. Glassy ones have 0.15 to 0.4 of it, and some lie between.", "The hybrid's gaps of these glasses can miss those of real films by about 2 eV either way. Silica's is 9.9 eV against a measured 8.9 (Afanas'ev and Stesmans, 2000), and MgO's barriers on GaN are 2.3 eV for holes and 0.1 for electrons, against a measured 1.2 and 2.8 (Supardan and colleagues, 2019)."], "quench_ps": 14.1, "partly_crystallised": false, "density_g_cm3": 3.453, "optical_permittivity_zz": 4.472, "gap_ev": {"r2scan": 3.478, "hse06": 4.705, "dielectric_dependent_pbe0": 5.215, "dielectric_dependent_pbe0_with_vibrations": 5.146}, "cations": {"Sc": {"anions_around": 5.833, "median_bond_angstrom": 2.109}, "Ti": {"anions_around": 5.179, "median_bond_angstrom": 1.896}}, "largest_force_left_ev_angstrom": 0.059, "structure_from_learned_potential": {"lattice_angstrom": [[11.394, 0.0, 0.0], [0.0, 11.394, 0.0], [0.0, 0.0, 11.394]], "sites_fractional": [["O", 0.9112, 0.9418, 0.0394], ["Sc", 0.0541, 0.2289, 0.9249], ["O", 0.7747, 0.535, 0.1537], ["O", 0.156, 0.9458, 0.4405], ["Ti", 0.5082, 0.4096, 0.3836], ["O", 0.795, 0.6796, 0.4075], ["Ti", 0.3929, 0.1236, 0.6829], ["O", 0.7555, 0.3411, 0.612], ["Ti", 0.9834, 0.5999, 0.7396], ["O", 0.883, 0.2934, 0.3556], ["O", 0.3709, 0.8719, 0.3875], ["Ti", 0.8352, 0.6898, 0.2459], ["O", 0.9783, 0.4867, 0.8486], ["Ti", 0.3061, 0.0228, 0.4294], ["O", 0.6457, 0.981, 0.1696], ["O", 0.3136, 0.2274, 0.1206], ["Ti", 0.6922, 0.7718, 0.4953], ["Ti", 0.0869, 0.9809, 0.0142], ["O", 0.0929, 0.5477, 0.0654], ["Ti", 0.5661, 0.0157, 0.0298], ["O", 0.6452, 0.901, 0.4091], ["O", 0.2968, 0.6334, 0.4075], ["O", 0.2919, 0.1053, 0.5621], ["O", 0.9332, 0.5132, 0.6182], ["O", 0.1172, 0.7373, 0.2209], ["Ti", 0.1465, 0.7024, 0.0788], ["O", 0.8152, 0.1924, 0.1466], ["O", 0.665, 0.3511, 0.3642], ["Ti", 0.2206, 0.3674, 0.7684], ["O", 0.1536, 0.9569, 0.1673], ["O", 0.3753, 0.6137, 0.6189], ["Ti", 0.4425, 0.8818, 0.7867], ["O", 0.4246, 0.9929, 0.1419], ["O", 0.7242, 0.6687, 0.6327], ["O", 0.4985, 0.5303, 0.2869], ["O", 0.5464, 0.4861, 0.7816], ["O", 0.3339, 0.7651, 0.8185], ["Sc", 0.9134, 0.5026, 0.0176], ["Ti", 0.9797, 0.2045, 0.2217], ["O", 0.2306, 0.0417, 0.9841], ["O", 0.3347, 0.3752, 0.4219], ["Ti", 0.7674, 0.2686, 0.4646], ["Ti", 0.9364, 0.0276, 0.7438], ["O", 0.1095, 0.4935, 0.422], ["Sc", 0.8204, 0.9995, 0.1778], ["Sc", 0.519, 0.919, 0.2831], ["Ti", 0.5976, 0.4494, 0.9278], ["O", 0.6516, 0.3064, 0.859], ["O", 0.8852, 0.164, 0.6899], ["O", 0.7132, 0.0762, 0.9672], ["O", 0.5069, 0.1627, 0.0066], ["Sc", 0.7755, 0.3691, 0.2169], ["O", 0.8811, 0.2828, 0.913], ["O", 0.9495, 0.5753, 0.2872], ["Ti", 0.2672, 0.6492, 0.7351], ["Sc", 0.0545, 0.887, 0.3048], ["O", 0.7208, 0.8885, 0.6133], ["O", 0.8931, 0.6852, 0.0493], ["O", 0.4702, 0.7632, 0.2112], ["Sc", 0.9043, 0.3367, 0.7278], ["Sc", 0.0793, 0.4614, 0.2404], ["O", 0.0303, 0.9413, 0.6482], ["Ti", 0.8911, 0.8134, 0.9423], ["Ti", 0.1182, 0.8417, 0.5676], ["O", 0.7209, 0.1223, 0.4738], ["O", 0.6965, 0.7387, 0.1777], ["O", 0.4904, 0.957, 0.6355], ["O", 0.3575, 0.0221, 0.7957], ["O", 0.5448, 0.172, 0.6284], ["O", 0.2607, 0.5283, 0.8438], ["O", 0.7415, 0.5213, 0.9339], ["O", 0.1949, 0.3321, 0.9322], ["Ti", 0.4763, 0.2845, 0.1001], ["Sc", 0.9625, 0.5975, 0.4594], ["O", 0.0481, 0.1481, 0.084], ["O", 0.2778, 0.8135, 0.5943], ["O", 0.8362, 0.9203, 0.8103], ["O", 0.8875, 0.7126, 0.7941], ["O", 0.5383, 0.4437, 0.5428], ["Ti", 0.5931, 0.0267, 0.5254], ["O", 0.9589, 0.0591, 0.282], ["Sc", 0.2629, 0.4678, 0.0164], ["Sc", 0.5898, 0.3324, 0.6826], ["O", 0.2568, 0.435, 0.1987], ["Ti", 0.7042, 0.6574, 0.0419], ["O", 0.0331, 0.0602, 0.8686], ["Ti", 0.2842, 0.0617, 0.1338], ["O", 0.5409, 0.7103, 0.495], ["O", 0.7269, 0.7785, 0.9323], ["O", 0.8896, 0.8413, 0.2548], ["O", 0.5662, 0.7605, 0.7526], ["Ti", 0.727, 0.7905, 0.7458], ["O", 0.2011, 0.4731, 0.64], ["O", 0.3494, 0.2774, 0.7332], ["Ti", 0.447, 0.6274, 0.1604], ["O", 0.5223, 0.9119, 0.9221], ["O", 0.1151, 0.2832, 0.284], ["O", 0.4386, 0.4096, 0.0086], ["O", 0.0785, 0.2916, 0.7471], ["Ti", 0.2813, 0.293, 0.2748], ["O", 0.9507, 0.3758, 0.1418], ["O", 0.0286, 0.7592, 0.4643], ["Sc", 0.5533, 0.6038, 0.6472], ["O", 0.0805, 0.8152, 0.969], ["O", 0.2745, 0.116, 0.3051], ["Ti", 0.2509, 0.498, 0.4898], ["O", 0.1123, 0.6933, 0.6921], ["O", 0.4628, 0.2926, 0.2649], ["O", 0.3025, 0.6445, 0.0773], ["Ti", 0.7428, 0.2265, 0.9834], ["O", 0.4833, 0.0559, 0.4139], ["O", 0.5519, 0.6, 0.033], ["Ti", 0.3761, 0.743, 0.485], ["O", 0.6468, 0.3356, 0.0829]]}, "structure_after_r2scan": {"lattice_angstrom": [[11.539, 0.059, 0.015], [0.059, 11.304, 0.194], [0.015, 0.194, 11.3]], "sites_fractional": [["O", 0.9117, 0.9499, 0.0369], ["Sc", 0.0515, 0.2397, 0.9241], ["O", 0.7703, 0.5365, 0.1536], ["O", 0.1578, 0.9363, 0.4376], ["Ti", 0.5069, 0.4019, 0.3862], ["O", 0.7944, 0.6766, 0.4068], ["Ti", 0.3905, 0.1243, 0.6841], ["O", 0.7492, 0.3425, 0.6141], ["Ti", 0.9815, 0.6017, 0.7429], ["O", 0.8795, 0.289, 0.3531], ["O", 0.3734, 0.8652, 0.3944], ["Ti", 0.8315, 0.6888, 0.2416], ["O", 0.9768, 0.4862, 0.8548], ["Ti", 0.3066, 0.0162, 0.4335], ["O", 0.6428, 0.9841, 0.1707], ["O", 0.3145, 0.2281, 0.1197], ["Ti", 0.6949, 0.7727, 0.4927], ["Ti", 0.0875, 0.9855, 0.012], ["O", 0.0926, 0.5536, 0.0648], ["Ti", 0.5653, 0.0162, 0.0291], ["O", 0.6478, 0.904, 0.4049], ["O", 0.3064, 0.6214, 0.419], ["O", 0.2882, 0.0965, 0.5659], ["O", 0.9348, 0.512, 0.6211], ["O", 0.1184, 0.7341, 0.2255], ["Ti", 0.1499, 0.7059, 0.0816], ["O", 0.8139, 0.1908, 0.1433], ["O", 0.6646, 0.3482, 0.367], ["Ti", 0.224, 0.3719, 0.7685], ["O", 0.1526, 0.9564, 0.1656], ["O", 0.3966, 0.6323, 0.6417], ["Ti", 0.4488, 0.8786, 0.7938], ["O", 0.4221, 0.992, 0.1424], ["O", 0.7328, 0.6734, 0.6354], ["O", 0.4952, 0.5237, 0.2845], ["O", 0.5469, 0.4831, 0.7839], ["O", 0.331, 0.7734, 0.8276], ["Sc", 0.9121, 0.515, 0.0208], ["Ti", 0.9786, 0.2028, 0.2211], ["O", 0.2296, 0.0468, 0.9818], ["O", 0.3334, 0.3598, 0.4208], ["Ti", 0.7689, 0.2643, 0.4699], ["Ti", 0.9464, 0.0382, 0.7344], ["O", 0.1006, 0.4865, 0.4182], ["Sc", 0.8172, 0.9997, 0.1778], ["Sc", 0.517, 0.9165, 0.2847], ["Ti", 0.5995, 0.4516, 0.9327], ["O", 0.6499, 0.3063, 0.8614], ["O", 0.9016, 0.1724, 0.6585], ["O", 0.7098, 0.0739, 0.9636], ["O", 0.5045, 0.164, 0.0041], ["Sc", 0.7711, 0.3659, 0.2154], ["O", 0.8768, 0.2719, 0.8961], ["O", 0.9456, 0.573, 0.2823], ["Ti", 0.2718, 0.6618, 0.7374], ["Sc", 0.0516, 0.8847, 0.3042], ["O", 0.7127, 0.8948, 0.6105], ["O", 0.8878, 0.693, 0.0515], ["O", 0.4684, 0.7613, 0.2131], ["Sc", 0.9049, 0.3391, 0.7175], ["Sc", 0.0747, 0.4576, 0.2374], ["O", 0.0372, 0.9425, 0.6484], ["Ti", 0.8916, 0.8249, 0.94], ["Ti", 0.1148, 0.8352, 0.5675], ["O", 0.7142, 0.1212, 0.4781], ["O", 0.6921, 0.7407, 0.1759], ["O", 0.4853, 0.9471, 0.6357], ["O", 0.3723, 0.0249, 0.8061], ["O", 0.5413, 0.1666, 0.6325], ["O", 0.2596, 0.5318, 0.8423], ["O", 0.7399, 0.5282, 0.9336], ["O", 0.196, 0.3347, 0.9328], ["Ti", 0.4777, 0.2831, 0.1016], ["Sc", 0.9578, 0.5946, 0.4564], ["O", 0.0466, 0.1501, 0.0819], ["O", 0.2709, 0.8012, 0.5955], ["O", 0.8438, 0.9307, 0.801], ["O", 0.8893, 0.7173, 0.7961], ["O", 0.5322, 0.4409, 0.5435], ["Ti", 0.5894, 0.0214, 0.5286], ["O", 0.9565, 0.0544, 0.2818], ["Sc", 0.2632, 0.4693, 0.0166], ["Sc", 0.5853, 0.3284, 0.6866], ["O", 0.2508, 0.4334, 0.2012], ["Ti", 0.7007, 0.6639, 0.0387], ["O", 0.0358, 0.0712, 0.8628], ["Ti", 0.2833, 0.0613, 0.132], ["O", 0.5488, 0.7078, 0.4934], ["O", 0.731, 0.7914, 0.93], ["O", 0.8877, 0.8396, 0.252], ["O", 0.575, 0.7596, 0.7594], ["Ti", 0.7314, 0.7964, 0.7454], ["O", 0.218, 0.48, 0.6329], ["O", 0.3497, 0.2776, 0.7327], ["Ti", 0.4473, 0.6274, 0.1582], ["O", 0.5247, 0.9026, 0.9324], ["O", 0.112, 0.2778, 0.2815], ["O", 0.4388, 0.4155, 0.0133], ["O", 0.0828, 0.3034, 0.7446], ["Ti", 0.2801, 0.2863, 0.2742], ["O", 0.9471, 0.3757, 0.136], ["O", 0.0219, 0.7567, 0.4662], ["Sc", 0.5659, 0.6043, 0.6524], ["O", 0.0793, 0.8204, 0.9708], ["O", 0.2721, 0.1102, 0.3052], ["Ti", 0.2435, 0.4834, 0.478], ["O", 0.1103, 0.6915, 0.6989], ["O", 0.4623, 0.2862, 0.2654], ["O", 0.3028, 0.6441, 0.078], ["Ti", 0.7441, 0.2237, 0.979], ["O", 0.4795, 0.0517, 0.4145], ["O", 0.5518, 0.6064, 0.0296], ["Ti", 0.3819, 0.7336, 0.4943], ["O", 0.6455, 0.3356, 0.0811]]}, "run_times": ["r²SCAN and HSE06 on the channel's crystal in our DFT code (4 atoms): 11 s on 16 vCPUs (Intel Xeon).", "melt and quench of the insulator on the channel with PET-MAD, 10 runs (291 atoms): 641 to 2,564 s each on 16 vCPUs (AMD EPYC, Intel Xeon).", "r²SCAN relaxation of the stack in our DFT code, 10 runs (381 atoms): 397 to 714 s each on 16 vCPUs (AMD EPYC, Intel Xeon).", "melt, quench and vibrations of the glass with PET-MAD, on its energy's gradient, 6 runs (114 atoms): 3,923 to 4,163 s each on 4 vCPUs (AMD EPYC).", "r²SCAN relaxation of the glass in our DFT code, 6 runs (114 atoms): 209 to 2,158 s each on 16 vCPUs (AMD EPYC, Intel Xeon).", "levels of the glass in our DFT code, once with HSE06 and twice with dielectric-dependent PBE0, 6 runs (114 atoms): 312 to 737 s each on 16 vCPUs (AMD EPYC, Intel Xeon)."]}